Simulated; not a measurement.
{"material": "amorphous Ge₄₃Te₅₇", "family": "infrared chalcogenide glasses", "design": {"base": "Ge", "second": "Te", "second_percent": 57, "third": null, "third_percent": 0, "fourth": null, "fourth_percent": 0}, "nominal_atomic_percent": {"Ge": 43.0, "Te": 57.0}, "method": "One cell of this glass, which learned potentials quenched from the melt and DFT then relaxed. One cell's values scatter about the glass's. The melts were cooled under a load, which was chosen to bring six trial glasses near their measured densities. So fast a quench leaves more disorder than a real glass has, and the composition may really crystallise or unmix. VASP then calculated the cells in r²SCAN+rVV10 at one k-point, without spin. A cell counts as relaxed if no force is over 0.15 eV/Å. A learned potential proposes how the ions follow a strain or a field, and directions in which it slides are pinned. That can leave one cell's modulus a fifth too high. The moduli are Voigt's averages, an upper bound. Neighbours are counted within 0.4 Å of the sum of their covalent radii but not across four-membered rings, and their means are over the atoms. The mean bond length averages each kind of bond's median. The formation energy is from the elements' crystals and molecules, whose runs had their own cutoff and k-meshes, with no correction. The electrons' responses are plain r²SCAN's. The spectrum is of independent electrons on a finer mesh, with the empty bands raised by HSE06's shift. Tauc's line is fitted where α is 100,000 to 400,000 per cm. The index is at 1550 nm, from that spectrum alone. The index leaves out the defects' absorption, below the Tauc gap or under 0.25 eV in r²SCAN. A nearly gapless cell's index can be a fifth from the others'.", "check_against_measurements": {"summary": "Against measurements on chalcogenide films and glasses, this method's mean error, and its root-mean-square error in a change, were: density 3% low and 4% (32 cases, and 1 with no value); Young's modulus 14% low and 20% (32 cases); index 7% high and 11% (18 cases); dielectric constant κ 4% high and 24% (8 cases, and 2 with no value); Tauc gap 22% low and 29% (27 cases). Over amorphous materials of all sorts, they were 1% high and 2% for 50 bond lengths, and 1% high and 13% for 53 coordination numbers. Between like materials the Tauc gap did no better than predicting no change. There were too few cases to judge dielectric constant κ. No formation energy or thermal conductivity was compared.", "properties": {"density": {"bar": "met", "least_change_taken_as_resolved": "10%"}, "Young's modulus": {"bar": "missed, with an error in a change of 20%, against a bar of 13% and 44% for predicting no change", "least_change_taken_as_resolved": "22%"}, "refractive index": {"bar": "missed, with an error in a change of 11%, against a bar of 3.5% and 22% for predicting no change", "least_change_taken_as_resolved": "13%"}, "mean bond length": {"bar": "missed, with an error in a change of 2.7% among films, against a bar of 2% and 22% for predicting no change", "least_change_taken_as_resolved": "4%"}, "mean coordination number": {"bar": "missed, with an error in a change of 13% (15% among films), against a bar of 10% and 69% for predicting no change", "least_change_taken_as_resolved": "17%"}}, "failed": {"Tauc gap, between like materials": "an error in a change of 29%, against a bar of 9% and 24% for predicting no change"}}, "atoms_in_the_cell": {"Ge": 43, "Te": 57}, "density_g_per_cm3": 5.42, "youngs_modulus_gpa": 25.444, "mean_coordination": 2.96, "mean_bond_length_angstrom": 2.706, "formation_energy_ev_per_atom": 0.062, "refractive_index": 4.793, "tauc_gap_ev": 0.448, "bulk_modulus_gpa": 19.655, "shear_modulus_gpa": 9.906, "hse06_gap_between_levels_at_gamma_ev": 0.593, "failures": ["It gave no response to a field. Its ε∞ was very uneven or far too large, as a level in the gap can make it, and is left out."], "structure_from_the_learned_potential": {"cubic_cell_side_angstrom": 14.535, "positions_angstrom": {"Ge": [[5.233, 7.466, 13.785], [5.539, 13.273, 8.529], [4.409, 8.104, 2.692], [2.184, 6.273, 5.688], [7.817, 6.6, 11.787], [4.249, 11.611, 11.663], [9.093, 4.09, 2.769], [10.064, 4.038, 12.962], [7.624, 1.454, 13.987], [0.636, 3.598, 3.261], [14.267, 10.945, 0.531], [10.729, 5.921, 3.696], [7.723, 10.441, 10.393], [9.655, 3.351, 7.832], [9.356, 14.162, 2.158], [11.7, 10.525, 11.232], [11.853, 11.628, 0.083], [3.769, 9.44, 8.019], [10.534, 9.449, 7.904], [1.04, 10.628, 12.911], [13.239, 12.507, 5.864], [5.576, 11.5, 4.637], [2.457, 7.619, 11.718], [8.211, 7.323, 1.691], [4.595, 2.919, 0.656], [6.566, 0.823, 5.705], [11.614, 7.139, 13.91], [7.271, 0.028, 3.44], [8.877, 10.75, 6.472], [2.113, 9.973, 6.117], [3.141, 1.873, 6.783], [7.798, 4.622, 8.826], [13.437, 3.05, 12.975], [1.242, 2.513, 1.113], [4.008, 5.734, 8.545], [2.724, 3.04, 11.867], [13.322, 2.695, 9.607], [12.415, 2.641, 5.67], [0.593, 6.985, 0.947], [7.755, 14.309, 7.61], [7.714, 7.5, 5.772], [13.036, 13.267, 3.476], [5.594, 3.84, 8.065]], "Te": [[10.357, 6.859, 6.152], [7.586, 3.925, 11.317], [1.843, 4.379, 7.547], [12.748, 1.338, 3.142], [0.275, 8.074, 5.745], [5.063, 1.211, 13.185], [11.604, 1.957, 11.456], [2.234, 4.439, 14.212], [5.665, 12.886, 2.316], [9.502, 13.258, 5.887], [13.611, 12.271, 11.698], [5.301, 3.176, 5.487], [10.4, 9.752, 13.396], [4.603, 1.733, 9.221], [7.107, 5.921, 3.634], [1.823, 7.759, 9.083], [14.093, 7.725, 13.079], [8.223, 13.251, 14.509], [2.878, 8.474, 0.44], [0.228, 4.342, 11.079], [7.989, 9.77, 4.216], [10.867, 11.972, 2.617], [12.148, 10.159, 5.819], [9.516, 2.667, 5.324], [13.209, 5.066, 4.351], [6.573, 10.733, 7.878], [10.788, 13.551, 13.202], [10.588, 1.756, 1.294], [4.41, 13.827, 5.926], [4.081, 5.353, 11.352], [0.599, 12.942, 1.971], [4.538, 7.318, 6.184], [6.485, 9.214, 0.959], [6.921, 2.193, 2.04], [12.374, 4.502, 0.297], [12.066, 4.423, 8.113], [0.681, 1.661, 5.019], [4.878, 9.014, 11.518], [1.242, 12.501, 6.266], [3.247, 10.402, 3.713], [7.49, 7.169, 9.092], [2.956, 12.058, 9.443], [2.909, 12.561, 13.622], [2.723, 5.211, 3.385], [8.155, 5.165, 0.208], [3.192, 1.239, 2.196], [9.173, 1.195, 9.253], [12.164, 14.324, 7.416], [6.594, 12.748, 11.344], [10.711, 8.141, 2.185], [12.655, 8.495, 9.861], [0.09, 0.662, 8.665], [0.364, 10.167, 9.452], [10.566, 6.277, 11.514], [13.983, 9.134, 2.345], [14.495, 0.957, 14.028], [10.068, 11.733, 9.566]]}}, "structure_relaxed_by_dft": {"cubic_cell_side_angstrom": 14.713, "positions_angstrom": {"Ge": [[5.012, 7.563, 13.985], [5.593, 13.392, 8.631], [4.406, 8.318, 2.692], [2.36, 6.324, 5.665], [7.707, 6.683, 12.002], [4.178, 11.772, 11.758], [9.127, 3.671, 2.13], [10.08, 4.187, 13.08], [7.687, 1.47, 14.132], [0.687, 3.588, 3.363], [14.418, 11.144, 0.568], [10.158, 5.335, 4.042], [7.784, 10.569, 10.514], [9.843, 3.559, 7.94], [9.546, 14.353, 2.001], [11.863, 10.706, 11.389], [12.041, 11.838, 0.108], [3.839, 9.36, 7.952], [10.726, 9.532, 8.134], [1.028, 10.783, 13.145], [13.446, 12.581, 6.051], [5.793, 11.552, 4.9], [2.372, 7.605, 11.665], [8.176, 7.231, 1.681], [4.684, 2.986, 0.55], [6.698, 0.887, 5.827], [11.797, 7.322, 14.122], [7.755, 14.645, 3.713], [8.997, 10.831, 6.641], [2.244, 10.04, 6.003], [3.124, 2.022, 6.842], [7.894, 4.723, 8.942], [13.538, 3.241, 13.18], [1.328, 2.507, 1.19], [4.235, 5.948, 8.727], [2.634, 3.118, 12.064], [13.424, 2.933, 9.705], [12.714, 2.77, 5.771], [0.503, 7.147, 1.091], [7.85, 14.547, 7.768], [8.006, 7.558, 6.018], [13.197, 13.366, 3.628], [5.645, 3.888, 8.227]], "Te": [[10.678, 7.066, 6.249], [7.682, 3.996, 11.441], [2.013, 4.561, 7.669], [12.924, 1.279, 3.345], [0.445, 8.092, 5.54], [5.182, 1.324, 13.165], [11.734, 2.171, 11.591], [2.267, 4.479, 14.445], [6.215, 12.889, 2.59], [9.41, 13.383, 5.917], [13.778, 12.448, 11.831], [5.388, 3.227, 5.655], [10.613, 9.942, 13.598], [4.496, 1.752, 9.248], [7.34, 5.95, 3.852], [1.699, 7.871, 9.032], [14.294, 7.794, 13.313], [8.399, 13.43, 14.504], [2.751, 8.681, 0.502], [0.21, 4.49, 11.263], [8.21, 9.691, 4.363], [11.004, 12.15, 2.61], [12.332, 10.26, 6.021], [9.704, 2.906, 5.418], [13.356, 4.983, 4.19], [6.625, 10.859, 7.986], [11.025, 13.723, 13.293], [10.807, 1.779, 1.069], [4.612, 13.974, 5.963], [4.072, 5.378, 11.46], [0.537, 13.152, 2.014], [4.678, 7.435, 6.112], [6.503, 9.206, 0.976], [6.98, 2.007, 2.097], [12.439, 4.709, 0.327], [12.213, 4.749, 8.187], [0.711, 1.51, 4.993], [4.743, 9.11, 11.692], [1.302, 12.557, 6.262], [3.459, 10.723, 3.685], [7.6, 7.29, 9.294], [2.931, 12.258, 9.494], [2.888, 12.754, 13.741], [2.889, 5.037, 3.48], [7.93, 5.109, 0.093], [3.337, 1.154, 2.085], [9.405, 1.316, 9.266], [12.437, 14.453, 7.625], [6.576, 12.851, 11.482], [10.655, 8.021, 1.941], [12.84, 8.694, 10.044], [0.015, 0.766, 8.929], [0.515, 10.36, 9.703], [10.494, 6.554, 11.838], [13.966, 9.333, 2.357], [14.617, 1.118, 14.227], [10.133, 11.882, 9.756]]}}, "run_times": ["melt and quench on a learned NEP in LAMMPS, and an anneal on PET-MAD-S 1.6, 6 runs (100 atoms): 816 to 1,167 s each on 4 vCPUs (Intel Xeon).", "r²SCAN+rVV10 relaxation in VASP, 4 runs (100 atoms): 527 to 2,730 s each on 16 vCPUs (AMD EPYC, Intel Xeon).", "r²SCAN response to a field in VASP, with no result: 60 s on 16 vCPUs (Intel Xeon).", "r²SCAN+rVV10 elastic constants in VASP, 4 runs (100 atoms): 691 to 1,778 s each on 16 vCPUs (AMD EPYC, Intel Xeon).", "HSE06 levels in VASP, 3 runs (100 atoms): 201 to 229 s each on 16 vCPUs (AMD EPYC, Intel Xeon).", "r²SCAN optical spectrum in VASP, 3 runs (100 atoms): 415 to 904 s each on 16 vCPUs (AMD EPYC).", "r²SCAN response to a field in VASP, 2 runs (100 atoms): 3,128 to 3,292 s each on 16 vCPUs (AMD EPYC).", "r²SCAN+rVV10 force constants in VASP, 2 runs (100 atoms): 483 to 620 s each on 16 vCPUs (AMD EPYC)."]}